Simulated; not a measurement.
{"series": "Core levels after a step on several surfaces: MoO₂Cl₂ binds at X–H and loses Cl as HCl", "what_changes": "the surface", "about": "These values are gathered from the members' own records, and the series may have further members that aren't given here. A pair of members is compared in the methods that have both. The methods disagree on it if two put it in opposite orders, each by more than any stated margin, and it's otherwise too close to tell if one is within that margin. Signs are counted likewise. A percentage is null where the mean size is within the margin. Agreement between methods doesn't show that they're right.", "quantities": [{"quantity": "Mo 3d5/2 binding energy from the clean face's vacuum level, in eV", "methods_and_checks": ["Plane-wave PAW DFT in VASP 6.6.1, as the difference of total energies with and without a core hole, corrected on a surface for the hole's periodic images. Each functional takes the same structure, which r²SCAN+rVV10 in our DFT code relaxed, mostly from a learned potential's proposal. Each element's binding energies are tied to one measured line, so the functionals' agreement on their size shows little, and it's their changes between members that test them. The runs have a frozen core, and on our test molecules r²SCAN's 2p shifts of Al, Si, P and S were on average 6 to 7% larger than all-electron PySCF's, by up to 0.6 eV, and some metals' were off by as large a share or more. A small shift whose initial- and final-state parts nearly cancel can be off by a larger one. A member with unlike atoms of an element gives the sort that its note names. Unless the quantity names an element, that atom can be of another element from one member to the next, as the one that binds comes first. Outside metals each face has its own zero, its vacuum level, so a change of binding energy between faces includes that of their potentials, and spectra wouldn't show it as it stands. Members can differ in their site and coverage, and their own records have the known errors."], "members": [{"member": "4H-SiC(0001), with one H on each top Si atom", "note": "3d5/2 of Mo in ClMoO2, bonded to 2 O and Cl, and to Si of the surface; its own record has a doubt; its sort is unchecked against measurements. Its energy was slow to settle, probably as electrons drifted into a level that the hole pulls down, so every functional's value may include some or all of that transfer.", "r²SCAN": 236.6, "HSE06": 237.14, "PBEsol": 236.22}, {"member": "4H-SiC(0001), with one OH on each top Si atom", "note": "3d5/2 of Mo in ClMoO2, bonded to 2 O and Cl, and to 3 O of the surface; its own record has a doubt; its sort is unchecked against measurements. Its energy was slow to settle, probably as electrons drifted into a level that the hole pulls down, so every functional's value may include some or all of that transfer.", "r²SCAN": 237.01, "HSE06": 237.8, "PBEsol": 236.52}, {"member": "AlN(10-10), with one NH₂ on each top Al and one H on each top N", "note": "3d5/2 of Mo in ClMoO2, bonded to 2 O and Cl, and to 2 N of the surface; its own record has a doubt; its sort is unchecked against measurements. Its energy was slow to settle, probably as electrons drifted into a level that the hole pulls down, so every functional's value may include some or all of that transfer.", "r²SCAN": 235.77, "HSE06": 236.49, "PBEsol": 235.27}, {"member": "AlN(10-10), with one OH on each top Al and one H on each top N", "note": "3d5/2 of Mo in ClMoO2, bonded to 2 O and Cl, and to 2 O of the surface; its own record has a doubt; its sort is unchecked against measurements. Its energy was slow to settle, probably as electrons drifted into a level that the hole pulls down, so every functional's value may include some or all of that transfer.", "r²SCAN": 237.37, "HSE06": 238.11, "PBEsol": 236.82}, {"member": "GaAs(110), with one OH on each top Ga and one H on each top As", "note": "3d5/2 of Mo in ClMoO2, bonded to 2 O and Cl, and to O of the surface; its own record has a doubt; its sort is unchecked against measurements. Its energy was slow to settle, probably as electrons drifted into a level that the hole pulls down, so every functional's value may include some or all of that transfer.", "r²SCAN": 236.79, "HSE06": 237.61, "PBEsol": 236.33}, {"member": "GaN(0001), with OH on three in four of the top Ga atoms and H₂O on the rest", "note": "3d5/2 of Mo in ClMoO2, bonded to 2 O and Cl, and to 3 O of the surface; its own record has a doubt; its sort is unchecked against measurements. Its energy was slow to settle, probably as electrons drifted into a level that the hole pulls down, so every functional's value may include some or all of that transfer.", "r²SCAN": 236.81, "HSE06": 237.57, "PBEsol": 236.29}, {"member": "GaN(10-10), with one NH₂ on each top Ga and one H on each top N", "note": "3d5/2 of Mo in ClMoO2, bonded to 2 O and Cl, and to 2 N of the surface; its own record has a doubt; its sort is unchecked against measurements. Its energy was slow to settle, probably as electrons drifted into a level that the hole pulls down, so every functional's value may include some or all of that transfer.", "r²SCAN": 235.78, "HSE06": 236.53, "PBEsol": 235.3}, {"member": "Ge(100)-(2×1), with one H on each dimer atom", "note": "3d5/2 of Mo in ClMoO2, bonded to 2 O and Cl, and to Ge of the surface; its own record has a doubt; its sort is unchecked against measurements. Its energy was slow to settle, probably as electrons drifted into a level that the hole pulls down, so every functional's value may include some or all of that transfer.", "r²SCAN": 235.17, "HSE06": 235.75, "PBEsol": 234.85}, {"member": "Ge(100)-(2×1), with one OH and one H on each dimer, and every OH on the same side of the row", "note": "3d5/2 of Mo in ClMoO2, bonded to 2 O and Cl, and to 2 O of the surface; its own record has a doubt; its sort is unchecked against measurements. Its energy was slow to settle, probably as electrons drifted into a level that the hole pulls down, so every functional's value may include some or all of that transfer. Its values, but for PBEsol's, are from a second start, which stops sooner, with less transfer of electrons, and where a transfer is real the first may be the better.", "HSE06": 237.27, "PBEsol": 236.03}, {"member": "Ge(100)-(2×1), with one SH and one H on each dimer, and every SH on the same side of the row", "note": "3d5/2 of Mo in ClMoO2, bonded to 2 O and Cl, and to S of the surface; its own record has a doubt; its sort is unchecked against measurements. Its energy was slow to settle, probably as electrons drifted into a level that the hole pulls down, so every functional's value may include some or all of that transfer.", "r²SCAN": 236.01, "HSE06": 236.72, "PBEsol": 235.61}, {"member": "Ge(111), with one H on each top Ge atom", "note": "3d5/2 of Mo in ClMoO2, bonded to 2 O and Cl, and to Ge of the surface; its own record has a doubt; its sort is unchecked against measurements. Its energy was slow to settle, probably as electrons drifted into a level that the hole pulls down, so every functional's value may include some or all of that transfer.", "r²SCAN": 235.36, "HSE06": 235.95, "PBEsol": 235.03}, {"member": "Si(100)-(2×1), with one H on each dimer atom", "note": "3d5/2 of Mo in ClMoO2, bonded to 2 O and Cl, and to Si of the surface; its own record has a doubt; its sort is unchecked against measurements. Its energy was slow to settle, probably as electrons drifted into a level that the hole pulls down, so every functional's value may include some or all of that transfer.", "r²SCAN": 235.35, "HSE06": 236.01, "PBEsol": 235.01}, {"member": "Si(100)-(2×1), with one NH₂ and one H on each dimer, and every NH₂ on the same side of the row", "note": "3d5/2 of Mo in ClMoO2, bonded to 2 O and Cl, and to N of the surface; its own record has a doubt; its sort is unchecked against measurements. Its energy was slow to settle, probably as electrons drifted into a level that the hole pulls down, so every functional's value may include some or all of that transfer.", "r²SCAN": 235.61, "HSE06": 236.37, "PBEsol": 235.21}, {"member": "Si(100)-(2×1), with one OH and one H on each dimer, and every OH on the same side of the row", "note": "3d5/2 of Mo in ClMoO2, bonded to 2 O and Cl, and to O of the surface; its own record has a doubt; its sort is unchecked against measurements. Its energy was slow to settle, probably as electrons drifted into a level that the hole pulls down, so every functional's value may include some or all of that transfer.", "r²SCAN": 236.22, "HSE06": 237.07, "PBEsol": 235.7}, {"member": "Si(110), with one H on each top Si atom", "note": "3d5/2 of Mo in ClMoO2, bonded to 2 O and Cl, and to Si of the surface; its own record has a doubt; its sort is unchecked against measurements. Its energy was slow to settle, probably as electrons drifted into a level that the hole pulls down, so every functional's value may include some or all of that transfer.", "r²SCAN": 235.43, "HSE06": 236.07, "PBEsol": 235.11}, {"member": "Si(111), with one H on each top Si atom", "note": "3d5/2 of Mo in ClMoO2, bonded to 2 O and Cl, and to Si of the surface; its own record has a doubt; its sort is unchecked against measurements. Its energy was slow to settle, probably as electrons drifted into a level that the hole pulls down, so every functional's value may include some or all of that transfer.", "r²SCAN": 235.49, "HSE06": 236.15, "PBEsol": 235.17}, {"member": "Si(111), with one OH on each top Si atom", "note": "3d5/2 of Mo in ClMoO2, bonded to 2 O and Cl, and to O of the surface; its own record has a doubt; its sort is unchecked against measurements. Its energy was slow to settle, probably as electrons drifted into a level that the hole pulls down, so every functional's value may include some or all of that transfer.", "r²SCAN": 236.01, "HSE06": 236.91, "PBEsol": 235.53}, {"member": "Si₀.₅Ge₀.₅(100), with OH on each dimer's Si and H on its Ge, on alternate sides of the row", "note": "3d5/2 of Mo in ClMoO2, bonded to 2 O and Cl, and to O of the surface; its own record has a doubt; its sort is unchecked against measurements. Its energy was slow to settle, probably as electrons drifted into a level that the hole pulls down, so every functional's value may include some or all of that transfer.", "r²SCAN": 236.16, "HSE06": 236.97, "PBEsol": 235.78}, {"member": "Si₀.₅Ge₀.₅(100)-(2×1), with one H on each dimer atom", "note": "3d5/2 of Mo in ClMoO2, bonded to 2 O and Cl, and to Si of the surface; its own record has a doubt; its sort is unchecked against measurements. Its energy was slow to settle, probably as electrons drifted into a level that the hole pulls down, so every functional's value may include some or all of that transfer.", "r²SCAN": 235.19, "HSE06": 235.82, "PBEsol": 234.85}, {"member": "aminated monoclinic HfO₂(001), with 3.8 bridging NH₂ and 3.8 bridging OH per nm²", "note": "3d5/2 of Mo in ClMoO2, bonded to 2 O and Cl, and to N and O of the surface; its own record has a doubt; its sort is unchecked against measurements. Its energy was slow to settle, probably as electrons drifted into a level that the hole pulls down, so every functional's value may include some or all of that transfer.", "r²SCAN": 236.48, "HSE06": 237.26, "PBEsol": 235.98}, {"member": "amorphous HfO₂ with 6.7 OH per nm²", "note": "3d5/2 of Mo in ClMoO2, bonded to 2 O and Cl, and to 2 O of the surface; its own record has a doubt; its sort is unchecked against measurements. Its energy was slow to settle, probably as electrons drifted into a level that the hole pulls down, so every functional's value may include some or all of that transfer.", "r²SCAN": 236.96, "HSE06": 237.74, "PBEsol": 236.44}, {"member": "amorphous InGaZnO₄ with 6.9 OH per nm²", "note": "3d5/2 of Mo in ClMoO2, bonded to 2 O and Cl, and to 2 O of the surface; its own record has a doubt; its sort is unchecked against measurements. Its energy was slow to settle, probably as electrons drifted into a level that the hole pulls down, so every functional's value may include some or all of that transfer.", "r²SCAN": 237.4, "HSE06": 238.32, "PBEsol": 236.88}, {"member": "diamond(111), with one H on each top C atom", "note": "3d5/2 of Mo in ClMoO2, bonded to 2 O and Cl, and to C of the surface; its own record has a doubt; its sort is unchecked against measurements. Its energy was slow to settle, probably as electrons drifted into a level that the hole pulls down, so every functional's value may include some or all of that transfer. Its values, but for PBEsol's, are from a second start, which stops sooner, with less transfer of electrons, and where a transfer is real the first may be the better.", "HSE06": 236.17, "PBEsol": 235.14}, {"member": "hydroxylated MgO(111), with 13.1 bridging OH per nm²", "note": "3d5/2 of Mo in ClMoO2, bonded to 2 O and Cl, and to 3 O of the surface; its own record has a doubt; its sort is unchecked against measurements. Its energy was slow to settle, probably as electrons drifted into a level that the hole pulls down, so every functional's value may include some or all of that transfer.", "r²SCAN": 234.85, "HSE06": 235.6, "PBEsol": 234.39}, {"member": "hydroxylated anatase TiO₂(001), with 4.7 terminal OH per nm²", "note": "3d5/2 of Mo in ClMoO2, bonded to 2 O and Cl, and to 2 O of the surface; its own record has a doubt; its sort is unchecked against measurements. Its energy was slow to settle, probably as electrons drifted into a level that the hole pulls down, so every functional's value may include some or all of that transfer.", "r²SCAN": 238.28, "HSE06": 239.15, "PBEsol": 237.7}, {"member": "hydroxylated bixbyite In₂O₃(111), with 3.4 bridging OH per nm²", "note": "3d5/2 of Mo in ClMoO2, bonded to 2 O and Cl, and to O of the surface; its own record has a doubt; its sort is unchecked against measurements. Its energy was slow to settle, probably as electrons drifted into a level that the hole pulls down, so every functional's value may include some or all of that transfer.", "r²SCAN": 236.96, "HSE06": 237.86, "PBEsol": 236.44}, {"member": "hydroxylated bixbyite Y₂O₃(111), with 3.1 bridging OH per nm²", "note": "3d5/2 of Mo in ClMoO2, bonded to 2 O and Cl, and to O of the surface; its own record has a doubt; its sort is unchecked against measurements. Its energy was slow to settle, probably as electrons drifted into a level that the hole pulls down, so every functional's value may include some or all of that transfer. Its values, but for PBEsol's, are from a second start, which stops sooner, with less transfer of electrons, and where a transfer is real the first may be the better.", "r²SCAN": 236.87, "HSE06": 237.74, "PBEsol": 236.33}, {"member": "hydroxylated hexagonal La₂O₃(0001), with 10.0 OH per nm²", "note": "3d5/2 of Mo in ClMoO2, bonded to 2 O and Cl, and to 2 O of the surface; its own record has a doubt; its sort is unchecked against measurements. Its energy was slow to settle, as La₂O₃'s is without a hole too. Its values, but for PBEsol's, are from a second start, which stops sooner, with less transfer of electrons, and where a transfer is real the first may be the better.", "r²SCAN": 235.99, "PBEsol": 235.46}, {"member": "hydroxylated monoclinic HfO₂(-111), with 2.3 terminal OH and 2.3 bridging OH per nm²", "note": "3d5/2 of Mo in ClMoO2, bonded to 2 O and Cl, and to 2 O of the surface; its own record has a doubt; its sort is unchecked against measurements. Its energy was slow to settle, probably as electrons drifted into a level that the hole pulls down, so every functional's value may include some or all of that transfer.", "r²SCAN": 237.81, "HSE06": 238.67, "PBEsol": 237.27}, {"member": "hydroxylated monoclinic HfO₂(001), with 7.6 bridging OH per nm²", "note": "3d5/2 of Mo in ClMoO2, bonded to 2 O and Cl, and to 3 O of the surface; its own record has a doubt; its sort is unchecked against measurements. Its energy was slow to settle, probably as electrons drifted into a level that the hole pulls down, so every functional's value may include some or all of that transfer.", "r²SCAN": 237.58, "HSE06": 238.41, "PBEsol": 237.02}, {"member": "hydroxylated monoclinic ZrO₂(-111), with 4.5 bridging OH per nm²", "note": "3d5/2 of Mo in ClMoO2, bonded to 2 O and Cl, and to 2 O of the surface; its own record has a doubt; its sort is unchecked against measurements. Its energy was slow to settle, probably as electrons drifted into a level that the hole pulls down, so every functional's value may include some or all of that transfer.", "r²SCAN": 237.3, "HSE06": 238.16, "PBEsol": 236.8}, {"member": "hydroxylated monoclinic ZrO₂(001), with 7.5 bridging OH per nm²", "note": "3d5/2 of Mo in ClMoO2, bonded to 2 O and Cl, and to 3 O of the surface; its own record has a doubt; its sort is unchecked against measurements. Its energy was slow to settle, probably as electrons drifted into a level that the hole pulls down, so every functional's value may include some or all of that transfer.", "r²SCAN": 237.45, "HSE06": 238.27, "PBEsol": 236.9}, {"member": "hydroxylated rutile SnO₂(110), with 4.7 terminal OH and 4.7 bridging OH per nm²", "note": "3d5/2 of Mo in ClMoO2, bonded to 2 O and Cl, and to O of the surface; its own record has a doubt; its sort is unchecked against measurements. Its energy was slow to settle, probably as electrons drifted into a level that the hole pulls down, so every functional's value may include some or all of that transfer.", "r²SCAN": 237.56, "HSE06": 238.32, "PBEsol": 236.97}, {"member": "hydroxylated wurtzite ZnO(0001), with 5.6 bridging OH per nm²", "note": "3d5/2 of Mo in ClMoO2, bonded to 2 O and Cl, and to 2 O of the surface; its own record has a doubt; its sort is unchecked against measurements. Its energy was slow to settle, probably as electrons drifted into a level that the hole pulls down, so every functional's value may include some or all of that transfer.", "r²SCAN": 235.27, "HSE06": 236.11, "PBEsol": 234.84}, {"member": "hydroxylated β-Ga₂O₃(010), with 5.8 terminal OH and 5.8 bridging OH per nm²", "note": "3d5/2 of Mo in ClMoO2, bonded to 2 O and Cl, and to 3 O of the surface; its own record has a doubt; its sort is unchecked against measurements. Its energy was slow to settle, probably as electrons drifted into a level that the hole pulls down, so every functional's value may include some or all of that transfer.", "r²SCAN": 237.85, "HSE06": 238.73, "PBEsol": 237.25}, {"member": "zinc-blende ZnS(110), with one H₂S for each top Zn, a third of them split into SH and H", "note": "3d5/2 of Mo in ClMoO2, bonded to 2 O and Cl, and to S of the surface; its own record has a doubt; its sort is unchecked against measurements. Its energy was slow to settle, probably as electrons drifted into a level that the hole pulls down, so every functional's value may include some or all of that transfer. Its values, but for PBEsol's, are from a second start, which stops sooner, with less transfer of electrons, and where a transfer is real the first may be the better.", "r²SCAN": 236.39, "HSE06": 237.08, "PBEsol": 235.89}]}, {"quantity": "Cl 2p3/2 binding energy from the clean face's vacuum level, in eV", "methods_and_checks": ["Plane-wave PAW DFT in VASP 6.6.1, as the difference of total energies with and without a core hole, corrected on a surface for the hole's periodic images. Each functional takes the same structure, which r²SCAN+rVV10 in our DFT code relaxed, mostly from a learned potential's proposal. Each element's binding energies are tied to one measured line, so the functionals' agreement on their size shows little, and it's their changes between members that test them. The runs have a frozen core, and on our test molecules r²SCAN's 2p shifts of Al, Si, P and S were on average 6 to 7% larger than all-electron PySCF's, by up to 0.6 eV, and some metals' were off by as large a share or more. A small shift whose initial- and final-state parts nearly cancel can be off by a larger one. A member with unlike atoms of an element gives the sort that its note names. Unless the quantity names an element, that atom can be of another element from one member to the next, as the one that binds comes first. Outside metals each face has its own zero, its vacuum level, so a change of binding energy between faces includes that of their potentials, and spectra wouldn't show it as it stands. Members can differ in their site and coverage, and their own records have the known errors."], "members": [{"member": "4H-SiC(0001), with one H on each top Si atom", "note": "2p3/2 of Cl in ClMoO2, bonded to Mo; its sort is unchecked against measurements", "r²SCAN": 204.45, "HSE06": 204.47, "PBEsol": 204.49}, {"member": "4H-SiC(0001), with one OH on each top Si atom", "note": "2p3/2 of Cl in ClMoO2, bonded to Mo; its sort is unchecked against measurements", "r²SCAN": 203.33, "HSE06": 203.39, "PBEsol": 203.37}, {"member": "AlN(10-10), with one NH₂ on each top Al and one H on each top N", "note": "2p3/2 of Cl in ClMoO2, bonded to Mo; its sort is unchecked against measurements", "r²SCAN": 202.59, "HSE06": 202.6, "PBEsol": 202.6}, {"member": "AlN(10-10), with one OH on each top Al and one H on each top N", "note": "2p3/2 of Cl in ClMoO2, bonded to Mo; its sort is unchecked against measurements", "r²SCAN": 203.93, "HSE06": 204.0, "PBEsol": 203.91}, {"member": "GaAs(110), with one OH on each top Ga and one H on each top As", "note": "2p3/2 of Cl in ClMoO2, bonded to Mo; its own record has a doubt; its sort is unchecked against measurements. Its energy was slow to settle, probably as electrons drifted into a level that the hole pulls down, so every functional's value may include some or all of that transfer.", "r²SCAN": 204.51, "HSE06": 204.63, "PBEsol": 204.47}, {"member": "GaN(0001), with OH on three in four of the top Ga atoms and H₂O on the rest", "note": "2p3/2 of Cl in ClMoO2, bonded to Mo; its own record has a doubt; its sort is unchecked against measurements", "r²SCAN": 203.02, "HSE06": 203.08, "PBEsol": 203.08}, {"member": "GaN(10-10), with one NH₂ on each top Ga and one H on each top N", "note": "2p3/2 of Cl in ClMoO2, bonded to Mo; its sort is unchecked against measurements", "r²SCAN": 202.53, "HSE06": 202.57, "PBEsol": 202.55}, {"member": "Ge(100)-(2×1), with one H on each dimer atom", "note": "2p3/2 of Cl in ClMoO2, bonded to Mo; its own record has a doubt; its sort is unchecked against measurements. Its energy was slow to settle, probably as electrons drifted into a level that the hole pulls down, so every functional's value may include some or all of that transfer.", "r²SCAN": 203.79, "HSE06": 203.84, "PBEsol": 203.77}, {"member": "Ge(100)-(2×1), with one OH and one H on each dimer, and every OH on the same side of the row", "note": "2p3/2 of Cl in ClMoO2, bonded to Mo; its own record has a doubt; its sort is unchecked against measurements. Its energy was slow to settle, probably as electrons drifted into a level that the hole pulls down, so every functional's value may include some or all of that transfer.", "r²SCAN": 203.78, "HSE06": 203.88, "PBEsol": 203.77}, {"member": "Ge(100)-(2×1), with one SH and one H on each dimer, and every SH on the same side of the row", "note": "2p3/2 of Cl in ClMoO2, bonded to Mo; its own record has a doubt; its sort is unchecked against measurements. Its energy was slow to settle, probably as electrons drifted into a level that the hole pulls down, so every functional's value may include some or all of that transfer.", "r²SCAN": 204.19, "HSE06": 204.26, "PBEsol": 204.14}, {"member": "Ge(111), with one H on each top Ge atom", "note": "2p3/2 of Cl in ClMoO2, bonded to Mo; its own record has a doubt; its sort is unchecked against measurements. Its energy was slow to settle, probably as electrons drifted into a level that the hole pulls down, so every functional's value may include some or all of that transfer.", "r²SCAN": 204.0, "HSE06": 204.07, "PBEsol": 203.99}, {"member": "Si(100)-(2×1), with one H on each dimer atom", "note": "2p3/2 of Cl in ClMoO2, bonded to Mo; its own record has a doubt; its sort is unchecked against measurements. Its energy was slow to settle, probably as electrons drifted into a level that the hole pulls down, so every functional's value may include some or all of that transfer.", "r²SCAN": 203.99, "HSE06": 204.07, "PBEsol": 203.97}, {"member": "Si(100)-(2×1), with one NH₂ and one H on each dimer, and every NH₂ on the same side of the row", "note": "2p3/2 of Cl in ClMoO2, bonded to Mo; its own record has a doubt; its sort is unchecked against measurements. Its energy was slow to settle, probably as electrons drifted into a level that the hole pulls down, so every functional's value may include some or all of that transfer.", "r²SCAN": 203.66, "HSE06": 203.75, "PBEsol": 203.62}, {"member": "Si(100)-(2×1), with one OH and one H on each dimer, and every OH on the same side of the row", "note": "2p3/2 of Cl in ClMoO2, bonded to Mo; its own record has a doubt; its sort is unchecked against measurements. Its energy was slow to settle, probably as electrons drifted into a level that the hole pulls down, so every functional's value may include some or all of that transfer.", "r²SCAN": 204.02, "HSE06": 204.14, "PBEsol": 203.99}, {"member": "Si(110), with one H on each top Si atom", "note": "2p3/2 of Cl in ClMoO2, bonded to Mo; its own record has a doubt; its sort is unchecked against measurements. Its energy was slow to settle, probably as electrons drifted into a level that the hole pulls down, so every functional's value may include some or all of that transfer.", "r²SCAN": 203.97, "HSE06": 204.03, "PBEsol": 203.96}, {"member": "Si(111), with one H on each top Si atom", "note": "2p3/2 of Cl in ClMoO2, bonded to Mo; its own record has a doubt; its sort is unchecked against measurements. Its energy was slow to settle, probably as electrons drifted into a level that the hole pulls down, so every functional's value may include some or all of that transfer.", "r²SCAN": 204.11, "HSE06": 204.19, "PBEsol": 204.11}, {"member": "Si(111), with one OH on each top Si atom", "note": "2p3/2 of Cl in ClMoO2, bonded to Mo; its own record has a doubt; its sort is unchecked against measurements. Its energy was slow to settle, probably as electrons drifted into a level that the hole pulls down, so every functional's value may include some or all of that transfer.", "r²SCAN": 204.08, "HSE06": 204.29, "PBEsol": 204.08}, {"member": "Si₀.₅Ge₀.₅(100), with OH on each dimer's Si and H on its Ge, on alternate sides of the row", "note": "2p3/2 of Cl in ClMoO2, bonded to Mo; its own record has a doubt; its sort is unchecked against measurements. Its energy was slow to settle, probably as electrons drifted into a level that the hole pulls down, so every functional's value may include some or all of that transfer.", "r²SCAN": 204.26, "HSE06": 204.44, "PBEsol": 204.24}, {"member": "Si₀.₅Ge₀.₅(100)-(2×1), with one H on each dimer atom", "note": "2p3/2 of Cl in ClMoO2, bonded to Mo; its own record has a doubt; its sort is unchecked against measurements. Its energy was slow to settle, probably as electrons drifted into a level that the hole pulls down, so every functional's value may include some or all of that transfer.", "r²SCAN": 203.78, "HSE06": 203.84, "PBEsol": 203.75}, {"member": "aminated monoclinic HfO₂(001), with 3.8 bridging NH₂ and 3.8 bridging OH per nm²", "note": "2p3/2 of Cl in ClMoO2, bonded to Mo; its sort is unchecked against measurements", "r²SCAN": 203.18, "HSE06": 203.24, "PBEsol": 203.19}, {"member": "amorphous HfO₂ with 6.7 OH per nm²", "note": "2p3/2 of Cl in ClMoO2, bonded to Mo; its sort is unchecked against measurements", "r²SCAN": 203.2, "HSE06": 203.27, "PBEsol": 203.25}, {"member": "amorphous InGaZnO₄ with 6.9 OH per nm²", "note": "2p3/2 of Cl in ClMoO2, bonded to Mo; its sort is unchecked against measurements", "r²SCAN": 204.33, "HSE06": 204.46, "PBEsol": 204.29}, {"member": "diamond(111), with one H on each top C atom", "note": "2p3/2 of Cl in ClMoO2, bonded to Mo; its own record has a doubt; its sort is unchecked against measurements. Its energy was slow to settle, probably as electrons drifted into a level that the hole pulls down, so every functional's value may include some or all of that transfer.", "r²SCAN": 203.43, "HSE06": 203.5, "PBEsol": 203.55}, {"member": "hydroxylated MgO(111), with 13.1 bridging OH per nm²", "note": "2p3/2 of Cl in ClMoO2, bonded to Mo; its sort is unchecked against measurements", "r²SCAN": 201.39, "HSE06": 201.39, "PBEsol": 201.46}, {"member": "hydroxylated anatase TiO₂(001), with 4.7 terminal OH per nm²", "note": "2p3/2 of Cl in ClMoO2, bonded to Mo; its sort is unchecked against measurements", "r²SCAN": 204.67, "HSE06": 204.8, "PBEsol": 204.65}, {"member": "hydroxylated bixbyite In₂O₃(111), with 3.4 bridging OH per nm²", "note": "2p3/2 of Cl in ClMoO2, bonded to Mo; its sort is unchecked against measurements", "r²SCAN": 204.69, "HSE06": 204.83, "PBEsol": 204.62}, {"member": "hydroxylated bixbyite Y₂O₃(111), with 3.1 bridging OH per nm²", "note": "2p3/2 of Cl in ClMoO2, bonded to Mo; its own record has a doubt; its sort is unchecked against measurements. Its energy was slow to settle, probably as electrons drifted into a level that the hole pulls down, so every functional's value may include some or all of that transfer.", "r²SCAN": 204.57, "HSE06": 204.73, "PBEsol": 204.53}, {"member": "hydroxylated hexagonal La₂O₃(0001), with 10.0 OH per nm²", "note": "2p3/2 of Cl in ClMoO2, bonded to Mo; its own record has a doubt; its sort is unchecked against measurements. Its energy was slow to settle, as La₂O₃'s is without a hole too.", "r²SCAN": 202.35, "HSE06": 202.41, "PBEsol": 202.36}, {"member": "hydroxylated monoclinic HfO₂(-111), with 2.3 terminal OH and 2.3 bridging OH per nm²", "note": "2p3/2 of Cl in ClMoO2, bonded to Mo; its sort is unchecked against measurements", "r²SCAN": 204.4, "HSE06": 204.49, "PBEsol": 204.39}, {"member": "hydroxylated monoclinic HfO₂(001), with 7.6 bridging OH per nm²", "note": "2p3/2 of Cl in ClMoO2, bonded to Mo; its sort is unchecked against measurements", "r²SCAN": 203.67, "HSE06": 203.73, "PBEsol": 203.69}, {"member": "hydroxylated monoclinic ZrO₂(-111), with 4.5 bridging OH per nm²", "note": "2p3/2 of Cl in ClMoO2, bonded to Mo; its sort is unchecked against measurements", "r²SCAN": 203.9, "HSE06": 203.98, "PBEsol": 203.92}, {"member": "hydroxylated monoclinic ZrO₂(001), with 7.5 bridging OH per nm²", "note": "2p3/2 of Cl in ClMoO2, bonded to Mo; its sort is unchecked against measurements", "r²SCAN": 203.51, "HSE06": 203.57, "PBEsol": 203.53}, {"member": "hydroxylated rutile SnO₂(110), with 4.7 terminal OH and 4.7 bridging OH per nm²", "note": "2p3/2 of Cl in ClMoO2, bonded to Mo; its sort is unchecked against measurements", "r²SCAN": 204.28, "HSE06": 204.37, "PBEsol": 204.21}, {"member": "hydroxylated wurtzite ZnO(0001), with 5.6 bridging OH per nm²", "note": "2p3/2 of Cl in ClMoO2, bonded to Mo, and to Zn of the surface; its own record has a doubt; its sort is unchecked against measurements", "r²SCAN": 201.74, "HSE06": 201.76, "PBEsol": 201.79}, {"member": "hydroxylated β-Ga₂O₃(010), with 5.8 terminal OH and 5.8 bridging OH per nm²", "note": "2p3/2 of Cl in ClMoO2, bonded to Mo; its sort is unchecked against measurements", "r²SCAN": 204.15, "HSE06": 204.26, "PBEsol": 204.12}, {"member": "zinc-blende ZnS(110), with one H₂S for each top Zn, a third of them split into SH and H", "note": "2p3/2 of Cl in ClMoO2, bonded to Mo; its sort is unchecked against measurements", "r²SCAN": 204.17, "HSE06": 204.22, "PBEsol": 204.15}], "agreement": {"margin": 0.1, "all methods": {"on_each_member's_sign": {"agree": 36, "disagree": 0}, "on_each_pair's_order": {"agree": 561, "disagree": 0, "too_close_to_tell": 69}}, "HSE06 against r²SCAN": {"on_each_member's_sign": {"agree": 36, "disagree": 0}, "on_each_pair's_order": {"agree": 572, "disagree": 0, "too_close_to_tell": 58}, "mean_difference": 0.0814, "mean_absolute_difference_as_percent_of_the_mean_size": 0.0, "mean_absolute_difference_in_changes_between_members_as_percent_of_their_mean_size": 5.9}, "PBEsol against r²SCAN": {"on_each_member's_sign": {"agree": 36, "disagree": 0}, "on_each_pair's_order": {"agree": 570, "disagree": 0, "too_close_to_tell": 60}, "mean_difference": -0.00167, "mean_absolute_difference_as_percent_of_the_mean_size": 0.0, "mean_absolute_difference_in_changes_between_members_as_percent_of_their_mean_size": 5.3}}}, {"quantity": "O 1s binding energy from the clean face's vacuum level, in eV", "methods_and_checks": ["Plane-wave PAW DFT in VASP 6.6.1, as the difference of total energies with and without a core hole, corrected on a surface for the hole's periodic images. Each functional takes the same structure, which r²SCAN+rVV10 in our DFT code relaxed, mostly from a learned potential's proposal. Each element's binding energies are tied to one measured line, so the functionals' agreement on their size shows little, and it's their changes between members that test them. The runs have a frozen core, and on our test molecules r²SCAN's 2p shifts of Al, Si, P and S were on average 6 to 7% larger than all-electron PySCF's, by up to 0.6 eV, and some metals' were off by as large a share or more. A small shift whose initial- and final-state parts nearly cancel can be off by a larger one. A member with unlike atoms of an element gives the sort that its note names. Unless the quantity names an element, that atom can be of another element from one member to the next, as the one that binds comes first. Outside metals each face has its own zero, its vacuum level, so a change of binding energy between faces includes that of their potentials, and spectra wouldn't show it as it stands. Members can differ in their site and coverage, and their own records have the known errors."], "members": [{"member": "4H-SiC(0001), with one H on each top Si atom", "note": "1s of O in ClMoO2, bonded to Mo; its own record has a doubt; its sort is unchecked against measurements. Its energy was slow to settle, probably as electrons drifted into a level that the hole pulls down, so every functional's value may include some or all of that transfer.", "r²SCAN": 536.26, "HSE06": 536.27, "PBEsol": 536.39}, {"member": "4H-SiC(0001), with one OH on each top Si atom", "note": "1s of O in ClMoO2, bonded to Mo; its own record has a doubt; its sort is unchecked against measurements. Its energy was slow to settle, probably as electrons drifted into a level that the hole pulls down, so every functional's value may include some or all of that transfer.", "r²SCAN": 535.36, "HSE06": 535.44, "PBEsol": 535.41}, {"member": "AlN(10-10), with one NH₂ on each top Al and one H on each top N", "note": "1s of O in ClMoO2, bonded to Mo; its sort is unchecked against measurements", "r²SCAN": 534.31, "HSE06": 534.32, "PBEsol": 534.38}, {"member": "AlN(10-10), with one OH on each top Al and one H on each top N", "note": "1s of O in ClMoO2, bonded to Mo; its sort is unchecked against measurements", "r²SCAN": 535.7, "HSE06": 535.79, "PBEsol": 535.72}, {"member": "GaAs(110), with one OH on each top Ga and one H on each top As", "note": "1s of O in ClMoO2, bonded to Mo; its own record has a doubt; its sort is unchecked against measurements. Its energy was slow to settle, probably as electrons drifted into a level that the hole pulls down, so every functional's value may include some or all of that transfer.", "r²SCAN": 535.72, "HSE06": 535.82, "PBEsol": 535.76}, {"member": "GaN(0001), with OH on three in four of the top Ga atoms and H₂O on the rest", "note": "1s of O in ClMoO2, bonded to Mo; its own record has a doubt; its sort is unchecked against measurements", "r²SCAN": 534.97, "HSE06": 535.01, "PBEsol": 535.04}, {"member": "GaN(10-10), with one NH₂ on each top Ga and one H on each top N", "note": "1s of O in ClMoO2, bonded to Mo; the mean of 1 at 534.27 and 1 at 534.76 in r²SCAN; its own record has a doubt; its sort is unchecked against measurements. At least one line's energy was slow to settle, probably as electrons drifted into a level that the hole pulls down, so every functional's value may include some or all of that transfer.", "r²SCAN": 534.52, "HSE06": 534.58, "PBEsol": 534.59}, {"member": "Ge(100)-(2×1), with one H on each dimer atom", "note": "1s of O in ClMoO2, bonded to Mo; its own record has a doubt; its sort is unchecked against measurements. Its energy was slow to settle, probably as electrons drifted into a level that the hole pulls down, so every functional's value may include some or all of that transfer.", "r²SCAN": 535.02, "HSE06": 535.06, "PBEsol": 535.13}, {"member": "Ge(100)-(2×1), with one OH and one H on each dimer, and every OH on the same side of the row", "note": "1s of O in ClMoO2, bonded to Mo; its own record has a doubt; its sort is unchecked against measurements. Its energy was slow to settle, probably as electrons drifted into a level that the hole pulls down, so every functional's value may include some or all of that transfer.", "r²SCAN": 535.23, "HSE06": 535.33, "PBEsol": 535.29}, {"member": "Ge(100)-(2×1), with one SH and one H on each dimer, and every SH on the same side of the row", "note": "1s of O in ClMoO2, bonded to Mo; its own record has a doubt; its sort is unchecked against measurements. Its energy was slow to settle, probably as electrons drifted into a level that the hole pulls down, so every functional's value may include some or all of that transfer.", "r²SCAN": 535.55, "HSE06": 535.61, "PBEsol": 535.59}, {"member": "Ge(111), with one H on each top Ge atom", "note": "1s of O in ClMoO2, bonded to Mo; its own record has a doubt; its sort is unchecked against measurements. Its energy was slow to settle, probably as electrons drifted into a level that the hole pulls down, so every functional's value may include some or all of that transfer.", "r²SCAN": 535.22, "HSE06": 535.27, "PBEsol": 535.34}, {"member": "Si(100)-(2×1), with one H on each dimer atom", "note": "1s of O in ClMoO2, bonded to Mo; its own record has a doubt; its sort is unchecked against measurements. Its energy was slow to settle, probably as electrons drifted into a level that the hole pulls down, so every functional's value may include some or all of that transfer.", "r²SCAN": 535.17, "HSE06": 535.22, "PBEsol": 535.25}, {"member": "Si(100)-(2×1), with one NH₂ and one H on each dimer, and every NH₂ on the same side of the row", "note": "1s of O in ClMoO2, bonded to Mo; its own record has a doubt; its sort is unchecked against measurements. Its energy was slow to settle, probably as electrons drifted into a level that the hole pulls down, so every functional's value may include some or all of that transfer.", "r²SCAN": 535.03, "HSE06": 535.1, "PBEsol": 535.09}, {"member": "Si(100)-(2×1), with one OH and one H on each dimer, and every OH on the same side of the row", "note": "1s of O in ClMoO2, bonded to Mo; its own record has a doubt; its sort is unchecked against measurements. Its energy was slow to settle, probably as electrons drifted into a level that the hole pulls down, so every functional's value may include some or all of that transfer.", "r²SCAN": 535.3, "HSE06": 535.45, "PBEsol": 535.39}, {"member": "Si(110), with one H on each top Si atom", "note": "1s of O in ClMoO2, bonded to Mo; its own record has a doubt; its sort is unchecked against measurements. Its energy was slow to settle, probably as electrons drifted into a level that the hole pulls down, so every functional's value may include some or all of that transfer.", "r²SCAN": 535.35, "HSE06": 535.41, "PBEsol": 535.45}, {"member": "Si(111), with one H on each top Si atom", "note": "1s of O in ClMoO2, bonded to Mo; its own record has a doubt; its sort is unchecked against measurements. Its energy was slow to settle, probably as electrons drifted into a level that the hole pulls down, so every functional's value may include some or all of that transfer.", "r²SCAN": 535.26, "HSE06": 535.32, "PBEsol": 535.42}, {"member": "Si(111), with one OH on each top Si atom", "note": "1s of O in ClMoO2, bonded to Mo; its own record has a doubt; its sort is unchecked against measurements. Its energy was slow to settle, probably as electrons drifted into a level that the hole pulls down, so every functional's value may include some or all of that transfer.", "r²SCAN": 535.39, "HSE06": 535.59, "PBEsol": 535.47}, {"member": "Si₀.₅Ge₀.₅(100), with OH on each dimer's Si and H on its Ge, on alternate sides of the row", "note": "1s of O in ClMoO2, bonded to Mo; its own record has a doubt; its sort is unchecked against measurements. Its energy was slow to settle, probably as electrons drifted into a level that the hole pulls down, so every functional's value may include some or all of that transfer.", "r²SCAN": 535.5, "HSE06": 535.66, "PBEsol": 535.59}, {"member": "Si₀.₅Ge₀.₅(100)-(2×1), with one H on each dimer atom", "note": "1s of O in ClMoO2, bonded to Mo; its own record has a doubt; its sort is unchecked against measurements. Its energy was slow to settle, probably as electrons drifted into a level that the hole pulls down, so every functional's value may include some or all of that transfer.", "r²SCAN": 535.07, "HSE06": 535.12, "PBEsol": 535.15}, {"member": "aminated monoclinic HfO₂(001), with 3.8 bridging NH₂ and 3.8 bridging OH per nm²", "note": "1s of O in ClMoO2, bonded to Mo, and to Hf of the surface; its sort is unchecked against measurements", "r²SCAN": 534.84, "HSE06": 534.89, "PBEsol": 534.94}, {"member": "amorphous HfO₂ with 6.7 OH per nm²", "note": "1s of O in ClMoO2, bonded to Mo, and to Hf of the surface; its sort is unchecked against measurements", "r²SCAN": 535.01, "HSE06": 535.02, "PBEsol": 535.11}, {"member": "amorphous InGaZnO₄ with 6.9 OH per nm²", "note": "1s of O in ClMoO2, bonded to Mo; its own record has a doubt; its sort is unchecked against measurements. Its energy was slow to settle, probably as electrons drifted into a level that the hole pulls down, so every functional's value may include some or all of that transfer.", "r²SCAN": 535.91, "HSE06": 536.05, "PBEsol": 535.91}, {"member": "diamond(111), with one H on each top C atom", "note": "1s of O in ClMoO2, bonded to Mo; its own record has a doubt; its sort is unchecked against measurements. Its energy was slow to settle, probably as electrons drifted into a level that the hole pulls down, so every functional's value may include some or all of that transfer.", "HSE06": 535.11, "PBEsol": 535.19}, {"member": "hydroxylated MgO(111), with 13.1 bridging OH per nm²", "note": "1s of O in ClMoO2, bonded to Mo; its own record has a doubt; its sort is unchecked against measurements. Its energy was slow to settle, probably as electrons drifted into a level that the hole pulls down, so every functional's value may include some or all of that transfer.", "HSE06": 533.31, "PBEsol": 533.38}, {"member": "hydroxylated anatase TiO₂(001), with 4.7 terminal OH per nm²", "note": "1s of O in ClMoO2, bonded to Mo, and to Ti of the surface; its sort is unchecked against measurements", "r²SCAN": 536.43, "HSE06": 536.54, "PBEsol": 536.46}, {"member": "hydroxylated bixbyite In₂O₃(111), with 3.4 bridging OH per nm²", "note": "1s of O in ClMoO2, bonded to Mo, and to In of the surface; its own record has a doubt; its sort is unchecked against measurements. Its energy was slow to settle, probably as electrons drifted into a level that the hole pulls down, so every functional's value may include some or all of that transfer.", "r²SCAN": 535.89, "HSE06": 535.96, "PBEsol": 535.91}, {"member": "hydroxylated bixbyite Y₂O₃(111), with 3.1 bridging OH per nm²", "note": "1s of O in ClMoO2, bonded to Mo, and to Y of the surface; its own record has a doubt; its sort is unchecked against measurements. Its energy was slow to settle, probably as electrons drifted into a level that the hole pulls down, so every functional's value may include some or all of that transfer.", "r²SCAN": 535.74, "HSE06": 535.85, "PBEsol": 535.79}, {"member": "hydroxylated hexagonal La₂O₃(0001), with 10.0 OH per nm²", "note": "1s of O in ClMoO2, bonded to Mo, and to La of the surface; its own record has a doubt; its sort is unchecked against measurements. Its energy was slow to settle, as La₂O₃'s is without a hole too.", "r²SCAN": 534.25, "HSE06": 534.3, "PBEsol": 534.34}, {"member": "hydroxylated monoclinic HfO₂(-111), with 2.3 terminal OH and 2.3 bridging OH per nm²", "note": "1s of O in ClMoO2, bonded to Mo, and to Hf of the surface; its sort is unchecked against measurements", "r²SCAN": 535.97, "HSE06": 536.03, "PBEsol": 536.04}, {"member": "hydroxylated monoclinic HfO₂(001), with 7.6 bridging OH per nm²", "note": "1s of O in ClMoO2, bonded to Mo, and to Hf of the surface; its sort is unchecked against measurements", "r²SCAN": 536.05, "HSE06": 536.12, "PBEsol": 536.1}, {"member": "hydroxylated monoclinic ZrO₂(-111), with 4.5 bridging OH per nm²", "note": "1s of O in ClMoO2, bonded to Mo, and to Zr of the surface; its sort is unchecked against measurements", "r²SCAN": 535.47, "HSE06": 535.54, "PBEsol": 535.56}, {"member": "hydroxylated monoclinic ZrO₂(001), with 7.5 bridging OH per nm²", "note": "1s of O in ClMoO2, bonded to Mo, and to Zr of the surface; its sort is unchecked against measurements", "r²SCAN": 535.86, "HSE06": 535.94, "PBEsol": 535.91}, {"member": "hydroxylated rutile SnO₂(110), with 4.7 terminal OH and 4.7 bridging OH per nm²", "note": "1s of O in ClMoO2, bonded to Mo; its sort is unchecked against measurements", "r²SCAN": 535.97, "HSE06": 536.02, "PBEsol": 535.97}, {"member": "hydroxylated wurtzite ZnO(0001), with 5.6 bridging OH per nm²", "note": "1s of O in ClMoO2, bonded to Mo, and to Zn of the surface; its own record has a doubt; its sort is unchecked against measurements. Its energy was slow to settle, probably as electrons drifted into a level that the hole pulls down, so every functional's value may include some or all of that transfer.", "PBEsol": 533.72}, {"member": "hydroxylated β-Ga₂O₃(010), with 5.8 terminal OH and 5.8 bridging OH per nm²", "note": "1s of O in ClMoO2, bonded to Mo, and to Ga of the surface; its sort is unchecked against measurements", "r²SCAN": 536.21, "HSE06": 536.29, "PBEsol": 536.21}, {"member": "zinc-blende ZnS(110), with one H₂S for each top Zn, a third of them split into SH and H", "note": "1s of O in ClMoO2, bonded to Mo; its own record has a doubt; its sort is unchecked against measurements. Its energy was slow to settle, probably as electrons drifted into a level that the hole pulls down, so every functional's value may include some or all of that transfer.", "r²SCAN": 535.56, "HSE06": 535.6, "PBEsol": 535.62}]}, {"quantity": "shift from the substrate's own line, of a surface atom that the species has changed, in eV", "methods_and_checks": ["Plane-wave PAW DFT in VASP 6.6.1, as the difference of total energies with and without a core hole, corrected on a surface for the hole's periodic images. Each functional takes the same structure, which r²SCAN+rVV10 in our DFT code relaxed, mostly from a learned potential's proposal. Each element's binding energies are tied to one measured line, so the functionals' agreement on their size shows little, and it's their changes between members that test them. The runs have a frozen core, and on our test molecules r²SCAN's 2p shifts of Al, Si, P and S were on average 6 to 7% larger than all-electron PySCF's, by up to 0.6 eV, and some metals' were off by as large a share or more. A small shift whose initial- and final-state parts nearly cancel can be off by a larger one. A member with unlike atoms of an element gives the sort that its note names. Unless the quantity names an element, that atom can be of another element from one member to the next, as the one that binds comes first. Outside metals each face has its own zero, its vacuum level, so a change of binding energy between faces includes that of their potentials, and spectra wouldn't show it as it stands. Members can differ in their site and coverage, and their own records have the known errors."], "members": [{"member": "4H-SiC(0001), with one H on each top Si atom", "note": "2p3/2 of surface Si bonded to 3 C, and to Mo of the species; its sort is unchecked against measurements", "r²SCAN": -0.31, "HSE06": -0.23, "PBEsol": -0.24}, {"member": "AlN(10-10), with one NH₂ on each top Al and one H on each top N", "note": "1s of surface N bonded to H and Al, and to Mo of the species; its sort is unchecked against measurements", "r²SCAN": 0.46, "HSE06": 0.44, "PBEsol": 0.44}, {"member": "GaN(10-10), with one NH₂ on each top Ga and one H on each top N", "note": "1s of surface N bonded to H and Ga, and to Mo of the species; its sort is unchecked against measurements", "r²SCAN": 0.46, "HSE06": 0.43, "PBEsol": 0.38}, {"member": "Ge(100)-(2×1), with one H on each dimer atom", "note": "3d5/2 of surface Ge bonded to 3 Ge, and to Mo of the species; its sort is unchecked against measurements", "r²SCAN": -0.04, "HSE06": 0.02, "PBEsol": -0.04}, {"member": "Ge(111), with one H on each top Ge atom", "note": "3d5/2 of surface Ge bonded to 3 Ge, and to Mo of the species; its sort is unchecked against measurements", "r²SCAN": -0.01, "HSE06": 0.05, "PBEsol": 0.0}, {"member": "Si(100)-(2×1), with one H on each dimer atom", "note": "2p3/2 of surface Si bonded to 3 Si, and to Mo of the species; its sort is unchecked against measurements", "r²SCAN": 0.07, "HSE06": 0.13, "PBEsol": 0.07}, {"member": "Si(110), with one H on each top Si atom", "note": "2p3/2 of surface Si bonded to 3 Si, and to Mo of the species; its sort is unchecked against measurements", "r²SCAN": 0.08, "HSE06": 0.13, "PBEsol": 0.09}, {"member": "Si(111), with one H on each top Si atom", "note": "2p3/2 of surface Si bonded to 3 Si, and to Mo of the species; its sort is unchecked against measurements", "r²SCAN": 0.0, "HSE06": 0.05, "PBEsol": 0.01}, {"member": "Si₀.₅Ge₀.₅(100)-(2×1), with one H on each dimer atom", "note": "2p3/2 of surface Si bonded to Si and 2 Ge, and to Mo of the species; its sort is unchecked against measurements", "r²SCAN": -0.04, "HSE06": 0.03, "PBEsol": -0.03}, {"member": "TiN(111), with a full layer of NH in the places of the next N", "note": "1s of surface N bonded to 3 Ti, and to Mo of the species; its own record has a doubt; its sort is unchecked against measurements", "r²SCAN": -0.46, "RPBE": -0.48, "PBEsol": -0.47}, {"member": "aminated monoclinic HfO₂(001), with 3.8 bridging NH₂ and 3.8 bridging OH per nm²", "note": "1s of surface O bonded to 2 Hf, and to Mo of the species; its sort is unchecked against measurements", "r²SCAN": 0.11, "HSE06": 0.16, "PBEsol": 0.15}, {"member": "amorphous HfO₂ with 6.7 OH per nm²", "note": "1s of surface O bonded to Hf, and to Mo of the species; its sort is unchecked against measurements", "r²SCAN": 1.19, "HSE06": 1.22, "PBEsol": 1.11}, {"member": "amorphous InGaZnO₄ with 6.9 OH per nm²", "note": "1s of surface O bonded to Ga, and to Mo of the species; its sort is unchecked against measurements", "r²SCAN": 1.72, "HSE06": 1.78, "PBEsol": 1.62}, {"member": "diamond(111), with one H on each top C atom", "note": "1s of surface C bonded to 3 C, and to Mo of the species; its sort is unchecked against measurements", "r²SCAN": -0.22, "HSE06": -0.12, "PBEsol": -0.19}, {"member": "hydroxylated MgO(111), with 13.1 bridging OH per nm²", "note": "1s of surface O bonded to 3 Mg, and to Mo of the species; its sort is unchecked against measurements", "r²SCAN": 0.98, "HSE06": 1.01, "PBEsol": 0.96}, {"member": "hydroxylated anatase TiO₂(001), with 4.7 terminal OH per nm²", "note": "1s of surface O bonded to 2 Ti, and to Mo of the species; its sort is unchecked against measurements", "r²SCAN": 0.44, "HSE06": 0.42, "PBEsol": 0.44}, {"member": "hydroxylated bixbyite In₂O₃(111), with 3.4 bridging OH per nm²", "note": "3d5/2 of surface In bonded to 5 O, and to O of the species; its sort is unchecked against measurements", "r²SCAN": 0.33, "HSE06": 0.33, "PBEsol": 0.31}, {"member": "hydroxylated bixbyite Y₂O₃(111), with 3.1 bridging OH per nm²", "note": "3d5/2 of surface Y bonded to 5 O, and to O of the species; its sort is unchecked against measurements", "r²SCAN": 0.19, "HSE06": 0.2, "PBEsol": 0.17}, {"member": "hydroxylated hexagonal La₂O₃(0001), with 10.0 OH per nm²", "note": "1s of surface O bonded to 3 La, and to Mo of the species; its own record has a doubt; its sort is unchecked against measurements. Its energy was slow to settle, as La₂O₃'s is without a hole too.", "r²SCAN": 1.99, "HSE06": 2.08, "PBEsol": 1.87}, {"member": "hydroxylated monoclinic HfO₂(-111), with 2.3 terminal OH and 2.3 bridging OH per nm²", "note": "4f7/2 of surface Hf bonded to 6 O, and to O of the species; its sort is unchecked against measurements", "r²SCAN": 0.16, "HSE06": 0.17, "PBEsol": 0.15}, {"member": "hydroxylated monoclinic HfO₂(001), with 7.6 bridging OH per nm²", "note": "1s of surface O bonded to 2 Hf, and to Mo of the species; the mean of 1 at -0.57 and 1 at 0.57 in r²SCAN; its sort is unchecked against measurements", "r²SCAN": 0.0, "HSE06": 0.03, "PBEsol": 0.0}, {"member": "hydroxylated monoclinic ZrO₂(-111), with 4.5 bridging OH per nm²", "note": "3d5/2 of surface Zr bonded to 6 O, and to O of the species; its sort is unchecked against measurements", "r²SCAN": 0.04, "HSE06": 0.05, "PBEsol": 0.05}, {"member": "hydroxylated monoclinic ZrO₂(001), with 7.5 bridging OH per nm²", "note": "1s of surface O bonded to 2 Zr, and to Mo of the species; the mean of 1 at -0.49 and 1 at 0.65 in r²SCAN; its sort is unchecked against measurements", "r²SCAN": 0.08, "HSE06": 0.11, "PBEsol": 0.08}, {"member": "hydroxylated rutile SnO₂(110), with 4.7 terminal OH and 4.7 bridging OH per nm²", "note": "1s of surface O bonded to Sn, and to Mo of the species; its sort is unchecked against measurements", "r²SCAN": 0.06, "HSE06": 0.04, "PBEsol": 0.1}, {"member": "hydroxylated wurtzite ZnO(0001), with 5.6 bridging OH per nm²", "note": "1s of surface O bonded to Zn, and to Mo of the species; its own record has a doubt; its sort is unchecked against measurements. Its polar slab has a field that, by a PBEsol test of one ending, lowers the top's lines against the substrate's own by roughly 0.2 eV, which can be most of a shift.", "r²SCAN": 0.37, "HSE06": 0.53, "PBEsol": 0.22}, {"member": "hydroxylated β-Ga₂O₃(010), with 5.8 terminal OH and 5.8 bridging OH per nm²", "note": "1s of surface O bonded to 2 Ga, and to Mo of the species; its sort is unchecked against measurements", "r²SCAN": 0.55, "HSE06": 0.57, "PBEsol": 0.55}, {"member": "zinc-blende ZnS(110), with one H₂S for each top Zn, a third of them split into SH and H", "note": "2p3/2 of surface S bonded to Zn, and to Mo of the species; its sort is unchecked against measurements", "r²SCAN": 0.27, "HSE06": 0.32, "PBEsol": 0.27}, {"member": "θ-TaN(0001), with a full layer of NH in the places of the next N", "note": "1s of surface N bonded to 3 Ta, and to Mo of the species; its own record has a doubt; its sort is unchecked against measurements. Here the slab is probably too thin, so its own lines may be off by 0.4 eV, which can be most of a shift, and others are less sure.", "r²SCAN": -1.36, "RPBE": -1.35, "PBEsol": -1.32}], "agreement": {"margin": 0.1, "all methods": {"on_each_member's_sign": {"agree": 18, "disagree": 0, "too_close_to_tell": 10}, "on_each_pair's_order": {"agree": 298, "disagree": 1, "too_close_to_tell": 79}}, "PBEsol against r²SCAN": {"on_each_member's_sign": {"agree": 18, "disagree": 0, "too_close_to_tell": 10}, "on_each_pair's_order": {"agree": 304, "disagree": 0, "too_close_to_tell": 74}, "mean_difference": -0.0129, "mean_absolute_difference_as_percent_of_the_mean_size": 7.5, "mean_absolute_difference_in_changes_between_members_as_percent_of_their_mean_size": 8.0}, "HSE06 against r²SCAN": {"on_each_member's_sign": {"agree": 16, "disagree": 0, "too_close_to_tell": 10}, "on_each_pair's_order": {"agree": 250, "disagree": 0, "too_close_to_tell": 75}, "mean_difference": 0.0392, "mean_absolute_difference_as_percent_of_the_mean_size": 11.8, "mean_absolute_difference_in_changes_between_members_as_percent_of_their_mean_size": 8.6}, "RPBE against r²SCAN": {"on_each_member's_sign": {"agree": 2, "disagree": 0}, "on_each_pair's_order": {"agree": 1, "disagree": 0}, "mean_difference": -0.005, "mean_absolute_difference_as_percent_of_the_mean_size": 1.6, "mean_absolute_difference_in_changes_between_members_as_percent_of_their_mean_size": 3.3}}}, {"quantity": "Mo 3d5/2 binding energy from the Fermi level, in eV", "methods_and_checks": ["Plane-wave PAW DFT in VASP 6.6.1, as the difference of total energies with and without a core hole, corrected on a surface for the hole's periodic images. Each functional takes the same structure, which r²SCAN+rVV10 in our DFT code relaxed, mostly from a learned potential's proposal. Each element's binding energies are tied to one measured line, so the functionals' agreement on their size shows little, and it's their changes between members that test them. The runs have a frozen core, and on our test molecules r²SCAN's 2p shifts of Al, Si, P and S were on average 6 to 7% larger than all-electron PySCF's, by up to 0.6 eV, and some metals' were off by as large a share or more. A small shift whose initial- and final-state parts nearly cancel can be off by a larger one. A member with unlike atoms of an element gives the sort that its note names. Unless the quantity names an element, that atom can be of another element from one member to the next, as the one that binds comes first. Outside metals each face has its own zero, its vacuum level, so a change of binding energy between faces includes that of their potentials, and spectra wouldn't show it as it stands. Members can differ in their site and coverage, and their own records have the known errors."], "members": [{"member": "TiN(111), with a full layer of NH in the places of the next N", "note": "3d5/2 of Mo in ClMoO2, bonded to 2 O and Cl, and to N of the surface; its own record has a doubt; its sort is unchecked against measurements", "r²SCAN": 230.54, "RPBE": 230.32, "PBEsol": 230.27}, {"member": "TiN(111), with a full layer of O in the places of the next N, and H on one O in three", "note": "3d5/2 of Mo in ClMoO2, bonded to 2 O and Cl, and to O of the surface; its sort is unchecked against measurements", "r²SCAN": 230.49, "RPBE": 230.31, "PBEsol": 230.29}, {"member": "θ-TaN(0001), with a full layer of NH in the places of the next N", "note": "3d5/2 of Mo in ClMoO2, bonded to 2 O and Cl, and to N of the surface; its own record has a doubt; its sort is unchecked against measurements. Here the slab is probably too thin, so its own lines may be off by 0.4 eV, which can be most of a shift, and others are less sure.", "r²SCAN": 230.32, "RPBE": 230.1, "PBEsol": 230.04}], "agreement": {"margin": 0.1, "all methods": {"on_each_member's_sign": {"agree": 3, "disagree": 0}, "on_each_pair's_order": {"agree": 2, "disagree": 0, "too_close_to_tell": 1}}, "RPBE against r²SCAN": {"on_each_member's_sign": {"agree": 3, "disagree": 0}, "on_each_pair's_order": {"agree": 2, "disagree": 0, "too_close_to_tell": 1}, "mean_difference": -0.207, "mean_absolute_difference_as_percent_of_the_mean_size": 0.1, "mean_absolute_difference_in_changes_between_members_as_percent_of_their_mean_size": 18.2}, "PBEsol against r²SCAN": {"on_each_member's_sign": {"agree": 3, "disagree": 0}, "on_each_pair's_order": {"agree": 2, "disagree": 0, "too_close_to_tell": 1}, "mean_difference": -0.25, "mean_absolute_difference_as_percent_of_the_mean_size": 0.1, "mean_absolute_difference_in_changes_between_members_as_percent_of_their_mean_size": 36.4}}}, {"quantity": "Cl 2p3/2 binding energy from the Fermi level, in eV", "methods_and_checks": ["Plane-wave PAW DFT in VASP 6.6.1, as the difference of total energies with and without a core hole, corrected on a surface for the hole's periodic images. Each functional takes the same structure, which r²SCAN+rVV10 in our DFT code relaxed, mostly from a learned potential's proposal. Each element's binding energies are tied to one measured line, so the functionals' agreement on their size shows little, and it's their changes between members that test them. The runs have a frozen core, and on our test molecules r²SCAN's 2p shifts of Al, Si, P and S were on average 6 to 7% larger than all-electron PySCF's, by up to 0.6 eV, and some metals' were off by as large a share or more. A small shift whose initial- and final-state parts nearly cancel can be off by a larger one. A member with unlike atoms of an element gives the sort that its note names. Unless the quantity names an element, that atom can be of another element from one member to the next, as the one that binds comes first. Outside metals each face has its own zero, its vacuum level, so a change of binding energy between faces includes that of their potentials, and spectra wouldn't show it as it stands. Members can differ in their site and coverage, and their own records have the known errors."], "members": [{"member": "TiN(111), with a full layer of NH in the places of the next N", "note": "2p3/2 of Cl in ClMoO2, bonded to Mo; its own record has a doubt; its sort is unchecked against measurements", "r²SCAN": 199.57, "RPBE": 199.51, "PBEsol": 199.54}, {"member": "TiN(111), with a full layer of O in the places of the next N, and H on one O in three", "note": "2p3/2 of Cl in ClMoO2, bonded to Mo; its sort is unchecked against measurements", "r²SCAN": 199.02, "RPBE": 199.07, "PBEsol": 199.08}, {"member": "θ-TaN(0001), with a full layer of NH in the places of the next N", "note": "2p3/2 of Cl in ClMoO2, bonded to Mo; its own record has a doubt; its sort is unchecked against measurements. Here the slab is probably too thin, so its own lines may be off by 0.4 eV, which can be most of a shift, and others are less sure.", "r²SCAN": 199.06, "RPBE": 199.11, "PBEsol": 199.17}], "agreement": {"margin": 0.1, "all methods": {"on_each_member's_sign": {"agree": 3, "disagree": 0}, "on_each_pair's_order": {"agree": 2, "disagree": 0, "too_close_to_tell": 1}}, "RPBE against r²SCAN": {"on_each_member's_sign": {"agree": 3, "disagree": 0}, "on_each_pair's_order": {"agree": 2, "disagree": 0, "too_close_to_tell": 1}, "mean_difference": 0.0133, "mean_absolute_difference_as_percent_of_the_mean_size": 0.0, "mean_absolute_difference_in_changes_between_members_as_percent_of_their_mean_size": 20.0}, "PBEsol against r²SCAN": {"on_each_member's_sign": {"agree": 3, "disagree": 0}, "on_each_pair's_order": {"agree": 2, "disagree": 0, "too_close_to_tell": 1}, "mean_difference": 0.0467, "mean_absolute_difference_as_percent_of_the_mean_size": 0.0, "mean_absolute_difference_in_changes_between_members_as_percent_of_their_mean_size": 25.5}}}, {"quantity": "O 1s binding energy from the Fermi level, in eV", "methods_and_checks": ["Plane-wave PAW DFT in VASP 6.6.1, as the difference of total energies with and without a core hole, corrected on a surface for the hole's periodic images. Each functional takes the same structure, which r²SCAN+rVV10 in our DFT code relaxed, mostly from a learned potential's proposal. Each element's binding energies are tied to one measured line, so the functionals' agreement on their size shows little, and it's their changes between members that test them. The runs have a frozen core, and on our test molecules r²SCAN's 2p shifts of Al, Si, P and S were on average 6 to 7% larger than all-electron PySCF's, by up to 0.6 eV, and some metals' were off by as large a share or more. A small shift whose initial- and final-state parts nearly cancel can be off by a larger one. A member with unlike atoms of an element gives the sort that its note names. Unless the quantity names an element, that atom can be of another element from one member to the next, as the one that binds comes first. Outside metals each face has its own zero, its vacuum level, so a change of binding energy between faces includes that of their potentials, and spectra wouldn't show it as it stands. Members can differ in their site and coverage, and their own records have the known errors."], "members": [{"member": "TiN(111), with a full layer of NH in the places of the next N", "note": "1s of O in ClMoO2, bonded to Mo; its own record has a doubt; its sort is unchecked against measurements", "r²SCAN": 530.23, "RPBE": 530.18, "PBEsol": 530.35}, {"member": "TiN(111), with a full layer of O in the places of the next N, and H on one O in three", "note": "1s of O in ClMoO2, bonded to Mo; its sort is unchecked against measurements", "r²SCAN": 530.41, "RPBE": 530.39, "PBEsol": 530.56}, {"member": "θ-TaN(0001), with a full layer of NH in the places of the next N", "note": "1s of O in ClMoO2, bonded to Mo; its own record has a doubt; its sort is unchecked against measurements. Here the slab is probably too thin, so its own lines may be off by 0.4 eV, which can be most of a shift, and others are less sure.", "r²SCAN": 529.83, "RPBE": 529.87, "PBEsol": 530.04}], "agreement": {"margin": 0.1, "all methods": {"on_each_member's_sign": {"agree": 3, "disagree": 0}, "on_each_pair's_order": {"agree": 3, "disagree": 0}}, "RPBE against r²SCAN": {"on_each_member's_sign": {"agree": 3, "disagree": 0}, "on_each_pair's_order": {"agree": 3, "disagree": 0}, "mean_difference": -0.01, "mean_absolute_difference_as_percent_of_the_mean_size": 0.0, "mean_absolute_difference_in_changes_between_members_as_percent_of_their_mean_size": 15.5}, "PBEsol against r²SCAN": {"on_each_member's_sign": {"agree": 3, "disagree": 0}, "on_each_pair's_order": {"agree": 3, "disagree": 0}, "mean_difference": 0.16, "mean_absolute_difference_as_percent_of_the_mean_size": 0.0, "mean_absolute_difference_in_changes_between_members_as_percent_of_their_mean_size": 15.5}}}]}